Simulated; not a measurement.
{"series": "Cu adatoms on faces of Ru", "what_changes": "the face", "about": "These values are gathered from the members' own records, and the series may have further members that aren't given here. A pair of members is compared in the methods that have both. The methods disagree on it if two put it in opposite orders, each by more than any stated margin, and it's otherwise too close to tell if one is within that margin. Signs are counted likewise. A percentage is null where the mean size is within the margin. Agreement between methods doesn't show that they're right.", "quantities": [{"quantity": "barrier for hopping, in the easiest direction, in eV", "methods_and_checks": ["Plane-wave PAW in the DFT code. Sites and paths were searched on a learned potential that was corrected to each member's first method, and were converged in every semilocal one, while any hybrid's values are single points. A barrier for hopping is the highest saddle on the lowest route that was found from the adatom's lowest site to a copy of it, less that site's energy. On flat faces, mostly of metals, r²SCAN+rVV10's barriers have a median error of 26% against 87 measurements, which misses our mark of 20%."], "members": [{"member": "Ru(0001)", "note": "Its own record lists a doubt.", "r²SCAN+rVV10": 0.125, "PBEsol": 0.128, "RPBE": 0.101}, {"member": "Ru(10-10)", "note": "Its own record lists a doubt.", "PBEsol": 0.299, "r²SCAN+rVV10": 0.278, "RPBE": 0.25}], "agreement": {"margin": 0.02, "all methods": {"on_each_member's_sign": {"agree": 2, "disagree": 0}, "on_each_pair's_order": {"agree": 1, "disagree": 0}}, "PBEsol against r²SCAN+rVV10": {"on_each_member's_sign": {"agree": 2, "disagree": 0}, "on_each_pair's_order": {"agree": 1, "disagree": 0}, "mean_difference": 0.012, "mean_absolute_difference_as_percent_of_the_mean_size": 6.0, "mean_absolute_difference_in_changes_between_members_as_percent_of_their_mean_size": 11.8}, "RPBE against r²SCAN+rVV10": {"on_each_member's_sign": {"agree": 2, "disagree": 0}, "on_each_pair's_order": {"agree": 1, "disagree": 0}, "mean_difference": -0.026, "mean_absolute_difference_as_percent_of_the_mean_size": 12.9, "mean_absolute_difference_in_changes_between_members_as_percent_of_their_mean_size": 2.6}}}, {"quantity": "adsorption energy, in eV", "methods_and_checks": ["Plane-wave PAW in the DFT code. Sites and paths were searched on a learned potential that was corrected to each member's first method, and were converged in every semilocal one, while any hybrid's values are single points. An adsorption energy is from the clean slab and the free atom, and is negative where the atom binds. Against 26 measured adsorption energies of metal atoms, nearly all on metals, r²SCAN+rVV10's median error is 26% (0.53 eV; always guessing the measured median gives 15%), and it binds too strongly in 21. That misses our mark of 10%."], "members": [{"member": "Ru(0001)", "note": "Its own record lists a doubt.", "r²SCAN+rVV10": -3.644, "PBEsol": -3.622, "RPBE": -2.788}, {"member": "Ru(10-10)", "note": "Its own record lists a doubt.", "PBEsol": -3.969, "r²SCAN+rVV10": -3.99, "RPBE": -3.049}], "agreement": {"margin": 0.02, "all methods": {"on_each_member's_sign": {"agree": 2, "disagree": 0}, "on_each_pair's_order": {"agree": 1, "disagree": 0}}, "PBEsol against r²SCAN+rVV10": {"on_each_member's_sign": {"agree": 2, "disagree": 0}, "on_each_pair's_order": {"agree": 1, "disagree": 0}, "mean_difference": 0.0215, "mean_absolute_difference_as_percent_of_the_mean_size": 0.6, "mean_absolute_difference_in_changes_between_members_as_percent_of_their_mean_size": 0.3}, "RPBE against r²SCAN+rVV10": {"on_each_member's_sign": {"agree": 2, "disagree": 0}, "on_each_pair's_order": {"agree": 1, "disagree": 0}, "mean_difference": 0.899, "mean_absolute_difference_as_percent_of_the_mean_size": 23.5, "mean_absolute_difference_in_changes_between_members_as_percent_of_their_mean_size": 24.6}}}]}